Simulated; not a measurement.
{"formula": "Ag4Au7Al", "space_group": "P-3m1", "property": "optical response and colour of a metal", "method": {"name": "r²SCAN", "program": "dft", "known_error": "In our tests on 21 metals, its reflectance near 633 nm missed the measured one by 4 percentage points in the median, but by 19 to 28 in copper, TiN and AuAl₂, and in an earlier test by 38 in VN."}, "notes": ["The spectrum is that of independent particles, without local fields or spin–orbit coupling. The free electrons' damping isn't calculated, but taken as 0.1 eV. The transitions between bands are smeared by 0.1 eV, and their lifetimes, which would smooth peaks and dips, are left out.", "A reflectance is a flat surface's at normal incidence, and the colour is that of its mirror reflection in daylight. They and ε are means over polarisations. The film is free-standing and has that mean ε, and the sunlight is AM1.5G. The sphere is far smaller than the wavelength, and a value for a range is a mean over photon energy.", "r²SCAN puts the filled d bands of Ag and Au too high, so any transitions from them begin too low, in a true metal by some tenths of an eV.", "The lowest plasmon is taken as the first energy at which ε₁ rises through zero with an ε₂ under 2, or under 5 if that zero is sharp."], "values": {"unscreened_plasma_energy_of_free_electrons_eV": 7.3, "least_unscreened_plasma_energy_over_polarisations_eV": 6.35, "polarisation_of_plasmon_and_onset": "across c", "lowest_plasmon_eV": null, "interband_onset_eV": null, "reflectance_percent": {"450 nm": 55, "550 nm": 76, "633 nm": 85, "650 nm": 86}, "permittivity_at_633_nm": {"ε1": -16, "ε2": 5.7}, "interband_ε2": {"0.5 eV": 100, "0.75 eV": 41, "1 eV": 25, "1.25 eV": 16, "1.5 eV": 11, "2 eV": 4.8, "3 eV": 5.8, "5 eV": 4.5}, "plasmonic_quality_−ε1/ε2_at_633_nm": 2.8, "colour_CIELAB": {"L*": 90, "a*": 1, "b*": 18, "C*": 18}, "sunlight_absorbed_by_an_opaque_piece_percent": 20, "daylight_through_a_10_nm_film_percent": 47, "width_of_hyperbolic_range_eV": 0.0, "absorption_of_a_small_sphere_in_water_um2_per_um3": {"400 to 700 nm": 31, "700 to 1350 nm": 1.7}, "mean_interband_ε2_from_800_to_2500_nm": 33}, "structure": {"cell": {"a": 2.938, "c": 27.701}, "sites": [["Ag", "2d", "1/3", "2/3", 0.0848], ["Ag", "2d", "1/3", "2/3", 0.3399], ["Au", "1a", 0, 0, 0], ["Au", "2c", 0, 0, 0.2554], ["Au", "2d", "1/3", "2/3", 0.5739], ["Au", "2d", "1/3", "2/3", 0.8312], ["Al", "1b", 0, 0, 0.5]], "relaxed_in": "r²SCAN", "starting_structure": "a calculated one from the Alexandria database"}, "ground_state": {"method": "r²SCAN", "program": "dft", "energy_above_hull_meV_per_atom": 53, "magnetic_order": "none"}, "notes_on_the_results": {"notes": ["The free electrons' plasma energy is 7.30 eV (7.7 across c and 6.3 along c). The plasmon is given for light polarised across c, where the crystal conducts best. That polarisation's ε₁ first rises through zero at 5.98 eV, but with an ε₂ of 3.7 that is too damped to count as a plasmon. With such a loss a zero counts only if its width is under a fifth of its energy, and this one's width is more than that energy. That polarisation has no plasmon up to 23 eV.", "Up to 8 eV, the mean ε₂ of the transitions between bands has a local peak of 6.8 at 3.4 eV. For light polarised across c, the ε₂ of the transitions between bands is already over 1 at 0.3 eV, the lowest energy that is looked at, so no onset is given.", "At 633 nm, depending on the polarisation, it reflects 87% across c and 83% along c, a contrast of 4 points.", "The absorption of a small sphere of it in water has no strong, clear peak between 0.5 and 5 eV, but rises to 85 μm² per μm³ by 5 eV. The sphere's plasmon needs ε₁ near −3.5 and a small ε₂.", "From 5.99 eV to 6.27 eV, ε₁ is negative for one polarisation and positive for another. But to count as hyperbolic it has to be larger in size than ε₂ in both, and no such range is 0.05 eV wide. Within that stretch it comes nearest at 6.18 eV, where ε is 0.09 + 3.7i across c and −0.09 + 3.8i along c."]}, "run_times": {"this_property": ["r²SCAN single point with independent-particle optics (12 atoms, 441 k-points, 173 bands, k·p interpolation between the k-points): 2.8 min on 4 vCPUs (Intel Xeon)."]}}